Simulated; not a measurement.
{"formula": "RuIr", "space_group": "Pmmn", "property": "Mössbauer parameters", "of": {"nucleus": "193Ir"}, "method": {"name": "r²SCAN", "program": "dft", "known_error": "These runs use's own PAW data, which differ from the ground state's."}, "notes": ["Spin–orbit coupling is left out, which can move the gradients at and beside Ir. In our tests it moved some heavy elements' by next to nothing, and Bi's in Bi₂Se₃ by over half."], "caution": "Some of these results are doubtful; see the notes after them.", "values": {"sites": {"Ir": {"isomer_shift_mm_per_s": 0.54, "quadrupole_splitting_mm_per_s": -0.02}}}, "structure": {"origin_choice": 2, "cell": {"a": 2.723, "b": 4.315, "c": 4.716}, "sites": [["Ru", "2a", 0.25, 0.25, 0.0822], ["Ir", "2b", 0.25, 0.75, 0.4147]], "relaxed_in": "r²SCAN", "starting_structure": "a calculated one from the Alexandria database"}, "ground_state": {"method": "r²SCAN", "program": "dft", "energy_above_hull_meV_per_atom": 21, "magnetic_order": "none"}, "notes_on_the_results": {"notes": ["The parameters are for atoms at rest. Velocities are for the γ ray of 73 keV. The splitting has the sign of eQVzz, for the ground level's tabulated quadrupole moment Q of +751 mb (Stone, IAEA, INDC(NDS)-0833, 2021).", "At Ir, a coarser mesh of k-points changes the quadrupole splitting by 0.01 mm/s.", "So its gradient, in 10²¹ V/m², isn't given as a value: Vzz = −0.133 along c and η = 0.69.", "By Löwdin's projections in the DFT code, Ir's d orbitals hold 7.81 electrons, and dxy + dx²−y² − (dxz + dyz)/2 − dz² is −0.04, with z along the axis of Vzz. These counts move charge from anions to cations, so they compare only between sites with like neighbours, and to about 0.03 electron. A positive imbalance makes Vzz more positive, but uneven p orbitals, which aren't counted, often outweigh it.", "The isomer shift is against Ir metal, from the density at the nucleus by a straight line that is fitted to the measured shifts of 7 sites. So few sites make the known error itself unsure, and five of them are complex ions, which we calculated in salts of our own choice.", "The remaining notes are on the crystal's structure and ground state.", "The crystal lies 21 meV per atom above another structure of this formula, one from our own calculations in space group Pmma."]}, "run_times": {"this_property": ["r²SCAN single point with electric field gradients (4 atoms, 17,748 k-points): 3.9 min on 4 vCPUs (Intel Xeon).", "r²SCAN single point with electric field gradients on a coarser k-mesh as a check (4 atoms, 7,056 k-points): 32 s on 4 vCPUs (Intel Xeon).", "r²SCAN single point (4 atoms, 3,740 k-points): 33 s on 4 vCPUs (Intel Xeon).", "Together these used 20 vCPU-minutes."]}}